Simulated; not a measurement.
{"formula": "Rb2PbCr2O8", "space_group": "R-3m", "property": "band gap under pressure", "method": {"name": "r²SCAN, from cells of slightly less and more volume with the shape and atoms relaxed, at 0 K", "program": "dft", "known_error": "In our tests of r²SCAN on nine mostly stiff crystals without moments, the gap's dE/d ln V was on average 1.0 eV from the measured one and its dE/dP 7 meV per GPa, though a soft crystal's error per GPa can be many times that."}, "notes": ["The slopes leave out spin–orbit coupling, which can change them.", "The remaining notes are on the crystal's structure and ground state.", "In a chromate or an alkali metal's vanadate, the gap in r²SCAN can be too wide, as four were by 15 to 23% in our tests.", "With spin–orbit coupling a gap in r²SCAN is usually too narrow, so it needn't be nearer the real one than the gap without."], "caution": "Some of these results are doubtful; see the notes after them.", "values": {"gap_slope_with_pressure_meV_per_GPa": 0.7, "gap_slope_with_log_volume_eV": -0.03, "least_direct_gap_slope_with_log_volume_eV": 0.94, "hydrostatic_bulk_modulus_GPa": 43.1}, "structure": {"cell": {"a": 5.766, "c": 21.778}, "sites": [["Rb", "6c", 0, 0, 0.1979], ["Pb", "3a", 0, 0, 0], ["Cr", "6c", 0, 0, 0.3969], ["O", "6c", 0, 0, 0.3228], ["O", "18h", 0.1566, 0.8434, 0.5786]], "relaxed_in": "r²SCAN", "starting_structure": "a calculated one from the Materials Cloud three-dimensional crystals database, as copied in the data set Massive Atomic Diversity"}, "ground_state": {"method": "r²SCAN", "program": "dft", "energy_above_hull_meV_per_atom": 0, "band_gap_eV": 2.66, "band_gap_with_spin_orbit_eV": 2.48, "magnetic_order": "none"}, "notes_on_the_results": {"notes": ["With 2% less and more volume (steps of 0.02 in ln V), and the shape and atoms relaxed, the pressure changes by +0.91 and −0.81 GPa, which is a bulk modulus of 43.1 GPa. Each 1% of volume changes a by 0.36% and c by 0.28%.", "The r²SCAN gap changes by +1 meV when squeezed and by 0 meV when stretched, so dE/d ln V is −0.03 eV and dE/dP is 0.7 meV per GPa.", "The least direct gap changes by −19 meV when squeezed and by +19 meV when stretched, so its dE/d ln V is 0.94 eV and its dE/dP is −21.8 meV per GPa.", "A slope of under 1 eV in the volume is within the method's error, so even its sign is unsure."]}, "run_times": {"this_property": ["r²SCAN relaxation in a fixed cell, 5 runs (13 atoms, 196 k-points): from 7 s (1 step) to 12 s (5 steps) on 16 vCPUs (AMD EPYC), summing to 48 s.", "r²SCAN single point with band energies, 3 runs (13 atoms, bands at 29 k-points): from 11 s to 12 s (both of those: 50 k-points) on 4 vCPUs (AMD EPYC), summing to 35 s.", "Together these used 15 vCPU-minutes."]}}